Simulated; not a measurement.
{"film": "amorphous In–Zn oxide (In:Zn = 5:1)", "defect": "one added H", "method": "Plane-wave PAW DFT in VASP 6.6.1, with the potentials In_d, Ga_d_GW, Zn, O and H, at 450 eV, in a periodic amorphous cell of about 72 metal atoms, made self-consistent at the one k-point (¼, ¼, ¼). Each run begins with a rough one in PBEsol, which in a charged cell gives a BRMIX warning, as it starts from neutral atoms. Every run is a single point at a structure that r²SCAN relaxed in our DFT code, in a cell that a learned potential had quenched. A defect's structure is a minimum from a search about one site. It needn't be the lowest there, nor its charge the stable one. The cell has one defect for about 100 O, and a uniform background cancels any charge. Its O are matched to the perfect film's by the least movement, which also names any vacant site, and a distance from the defect is from the nearest of that site and its H. r²SCAN and LAK are meta-GGAs, and HSE06 is a screened hybrid. A shift is a core electron's binding energy, as XPS sees it, less its element's mean in the perfect cell. An initial-state shift has no hole, and is that of the depth of r²SCAN's 1s level, for the metals too. A shift with the hole comes from the cost in total energy of taking an electron from one atom's O 1s, In 3d, Ga 2p or Zn 2p shell and out of the cell, while the valence electrons relax, without spin, and the atoms and the other core electrons are held. That cost less the 1s level's depth is set against its mean over eight O, or two atoms of that metal, drawn at random from the perfect cell, and the difference is added to the initial-state shift. A defect's cell is aligned with the perfect one on the levels of the half of the atoms that lie furthest from the defect. The atoms described are any hydroxyl's O, the nearest metal to any H on metal and, where electrons are trapped, the nearby metal or pair of metals whose spheres gain most s electrons in r²SCAN. Beside an H, those must also match the metals that hold the electrons in our DFT code. If that leaves no O or no metal, the most changed one is added, which is that within 4 Å whose 1s level the defect moves most, up or down. In, Ga and Zn count as bonded to O within 2.65, 2.35 and 2.5 Å, and to H within 2.45, 2.2 and 2.25, and H to O within 1.3.", "film's_making": "The film is modelled by 7 cubic, periodic and stoichiometric cells of 174 atoms, with no surface and no hydrogen of their own. A learned potential cooled each from a melt, at 30 K/ps from 1,900 to 700 K, at no pressure. Most compositions were cooled more slowly, but those like this one then tend to crystallise. 1 more of this film's cells was dropped for beginning to crystallise. r²SCAN relaxed the cells to zero pressure, though a cube keeps a shear stress of about 1 GPa, and aged them: it put a vacancy (neutral, and +2) or a proton at each O, or a hydride beside each metal atom, relaxed, undid that and relaxed again, and kept any form that was over 0.04 eV lower with no O–O or metal–metal bond. A wider search can still find lower ones. A sputtered or ALD film isn't made so, and its structure may differ.", "known_errors": "An initial-state shift can have the wrong sign beside a defect: in our first 450 or so defects, r²SCAN's hole added 0.4 to 1.0 eV at a hydroxyl, and took 0.3 to 1.0 eV from a metal with trapped electrons, 0.2 ± 0.1 from a hydride's metal and 0.1 ± 0.2 from an O beside a vacancy. Beside a charged defect that was alone, with no free carriers, the shifts would be roughly 0.2 eV higher for each positive charge and lower for each negative one, which can be 100% of them, and that isn't added. The few drawn atoms leave the zero of the shifts with a hole unsure by about 0.04 eV, or 8% of a shift of 0.5 eV. In five defects' cells, a cutoff of 600 eV or four k-points moved r²SCAN's shifts by at most 0.01 eV, or 2% of their mean size. Between gases, such shifts were within about 5% of those of PySCF with all electrons, though each metal had only two or three gases. No larger cell was tried, and no second code has repeated a film.", "lab_check": "Against hydroxyls' measured O 1s shifts in eight crystalline hydroxides and oxyhydroxides, r²SCAN's were 14% (0.16 eV) off on average, mostly too small, which passes our bar of 25%. LAK's and HSE06's were 12% off. In amorphous InGaZnO₄, ZnGa₂O₄ and ZnAl₂O₄, seven separations of O 1s from a metal's line, less the same in that metal's own oxide, were 92% (0.23 eV) off in r²SCAN, which misses that bar, though the sources themselves scatter by 0.1 to 0.3 eV. The shifts of metal–metal bonds in GaSe and InSe had the right sign and were 33% too small, but are too few for a test. No shift at a vacancy or a hydride was checked.", "series": "XPS shifts: added H atoms in amorphous In–Zn oxide (In:Zn = 5:1)", "cell": {"name": "cell 2, site 88", "atoms_with_no_defect": "In60 Zn12 O102", "side_Å": 13.31, "film's_density_g/cm³": 6.63}, "charge": "+1", "hydrogen_is": "a hydroxyl", "atoms_within_4_Å_of_the_defect_or_described_below,_by_their_numbers_in_this_cell,_xyz_in_Å": "H 174: 0.00 0.00 0.00; O 129: -0.90 0.06 0.34; Zn 70: -2.43 -0.17 -0.99; O 142: 0.74 1.36 -2.17; In 50: -1.25 1.79 1.64; Zn 64: -1.21 -1.15 2.21; O 112: 1.97 1.99 0.17; O 170: 1.81 -1.31 -1.75; In 13: 2.58 0.59 -1.22; In 39: -0.03 -1.54 -2.83; In 33: 0.52 3.05 -1.00; O 88: -0.59 -2.77 1.68; O 96: -0.36 -3.16 -1.38; O 79: -1.09 0.42 3.31; O 116: -1.26 3.30 0.04; Zn 66: -1.79 -3.05 0.13; O 91: -2.07 -1.19 -2.69; O 124: -3.25 -1.62 0.02; O 107: 0.46 2.70 2.44; O 101: -3.32 1.45 0.96; In 22: 1.74 -3.34 -0.86", "atoms": [{"line": "O 1s of atom 129", "is": "a hydroxyl's O", "neighbours_(and_how_many_O_each_metal_has)": "Zn at 2.04 Å (4 O), In at 2.20 Å (6 O), Zn at 2.25 Å (4 O); H at 0.965 Å", "from_the_defect_Å": 0.97, "in_the_perfect_film": "Zn at 1.93 Å (4 O), Zn at 1.99 Å (4 O), In at 2.07 Å (6 O)", "moved_from_there_Å": 0.06, "initial-state_shift_in_r²SCAN_eV": 1.35, "of_which_the_change_from_the_perfect_film_eV": 1.79, "shift_with_the_hole_eV": {"r²SCAN": 2.24, "LAK": 2.39, "HSE06": 2.26}}, {"line": "Zn 2p of atom 64", "is": "the most changed metal within 4 Å", "neighbours": "O at 1.82, 1.91, 1.99 and 2.25 Å; nearest metal Zn at 2.88 Å", "from_the_defect_Å": 2.77, "in_the_perfect_film": "O at 1.86, 1.99, 1.99 and 2.05 Å; nearest metal Zn at 2.77 Å", "moved_from_there_Å": 0.25, "initial-state_shift_in_r²SCAN_eV": 0.56, "of_which_the_change_from_the_perfect_film_eV": 0.67, "shift_with_the_hole_eV": {"r²SCAN": 0.57, "LAK": 0.58, "HSE06": 0.59}}], "other_atoms_within_4_Å": {"columns": "the atom (and its neighbours), its distance from the defect in Å, its initial-state shift in r²SCAN, and the change in that from the perfect film, in eV", "rows": ["Zn 70 (4 O) 2.63 0.33 0.36", "O 142 (In3) 2.66 -0.09 0.10", "In 50 (6 O) 2.73 0.05 0.14", "O 112 (In3) 2.81 -0.16 0.17", "O 170 (In4) 2.84 0.58 0.03", "In 13 (5 O) 2.92 0.10 0.10", "In 39 (5 O) 3.22 0.25 0.01", "In 33 (5 O) 3.26 0.21 0.04", "O 88 (InZn2) 3.29 -0.21 0.21", "O 96 (In3Zn) 3.47 0.27 0.00", "O 79 (In3Zn) 3.51 0.47 0.29", "O 116 (In3Zn) 3.53 -0.16 -0.02", "Zn 66 (4 O) 3.54 -0.06 0.02", "O 91 (In3Zn) 3.60 0.10 0.08", "O 124 (InZn3) 3.64 -0.10 0.17", "O 107 (In4, was In3) 3.67 -0.32 0.14", "O 101 (In3, was In4) 3.75 -0.23 0.14", "In 22 (5 O) 3.87 0.02 -0.02"]}, "initial-state_shifts_in_r²SCAN_of_the_cell's_101_O_other_than_a_hydroxyl's": {"mean_change_from_the_perfect_film_of_the_11_within_4_Å_eV": 0.12, "greatest_eV": {"here": 0.62, "at_the_same_sites_in_the_perfect_film": 0.62}, "number_over_+0.8_eV": {"here": 0, "at_the_same_sites_in_the_perfect_film": 0}}, "rough_addition_to_the_shifts_beside_the_defect_if_it_were_alone,_with_no_background_or_free_carriers,_as_a_point_charge_in_the_film's_calculated_static_permittivity_eV": 0.16, "mean_seconds_for_one_hole_on_16_vCPUs,_with_the_last_two_starting_from_r²SCAN's_orbitals": {"the start in PBEsol": 188, "r²SCAN": 278, "LAK": 386, "HSE06": 2160}, "run_times": ["r²SCAN ground state, with core levels and field gradients, in VASP, 2 runs (174 to 175 atoms): 461 to 627 s each on 16 vCPUs (AMD EPYC).", "single points with a core hole in r²SCAN, then LAK, then HSE06, in VASP, 2 runs (175 atoms): 2,712 to 3,317 s each on 16 vCPUs (AMD EPYC, Intel Xeon).", "LAK ground state, with core levels and field gradients, in VASP (175 atoms): 1,045 s on 16 vCPUs (AMD EPYC).", "HSE06 ground state, with core levels and field gradients, in VASP (175 atoms): 2,423 s on 16 vCPUs (AMD EPYC)."]}